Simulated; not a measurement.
{"formula": "YGa2", "space_group": "I4_1/amd", "property": "plasma frequency and Fermi velocity", "method": {"name": "r²SCAN", "program": "The DFT code and BoltzTraP2 26.3.1", "known_error": "In our tests on 28 metals, its plasma frequencies missed the measured ones by 13% in the median and were mostly too high, most of all in the magnets Fe and FeSn, at 1.7 and 2.6 times the measured."}, "notes": ["BoltzTraP2 interpolated the bands from 387 irreducible k-points. The sums over the Fermi surface are at 300 K, without spin–orbit coupling. The plasma frequency is Drude's, unscreened. All electrons are taken to have one mean free path λ, which isn't calculated. Correlations that make electrons heavier are left out."], "caution": "The crystal's structure or ground state is in some doubt; see the notes after the results.", "values": {"plasma_frequency_eV": 4.75, "rms_fermi_velocity_1e5_m_per_s": 6.53, "resistivity_times_mean_free_path_1e-16_ohm_m2": 14.8, "lowest_plasma_frequency_eV": 4.64, "highest_plasma_frequency_eV": 4.81, "resistivity_times_mean_free_path_along_best_axis_1e-16_ohm_m2": 14.7, "resistivity_times_mean_free_path_along_worst_axis_1e-16_ohm_m2": 15.0}, "structure": {"origin_choice": 2, "cell": {"a": 4.147, "c": 14.554}, "sites": [["Y", "4a", 0, 0.75, 0.125], ["Ga", "8e", 0, 0.25, 0.2923]], "relaxed_in": "r²SCAN", "starting_structure": "a calculated one from the Alexandria database"}, "ground_state": {"method": "r²SCAN", "program": "dft", "energy_above_hull_meV_per_atom": 14, "magnetic_order": "none"}, "notes_on_the_results": {"notes": ["The plasma frequency is 4.81 eV in the ab plane and 4.64 along c, with a root mean square of 4.75. On their own k-mesh, these sums have 0.42 states per eV and atom at the Fermi level.", "The resistivity times λ is 14.7 × 10⁻¹⁶ Ω m² in the ab plane and 15.0 along c, with a harmonic mean of 14.8.", "The remaining notes are on the crystal's structure and ground state.", "The crystal lies 14 meV per atom above another structure of this formula, a measured one (COD 1523117) in space group P6/mmm."]}, "run_times": {"this_property": ["r²SCAN single point with band energies, 2 runs (6 atoms, 400 k-points): 10 s (bands at 65 k-points) and 14 s (bands at 161 k-points) on 4 vCPUs (AMD EPYC).", "r²SCAN single point with band energies, 3 runs (6 atoms, 400 k-points): from 8 s (bands at 387 k-points) to 10 s (bands at 320 k-points) on 16 vCPUs (AMD EPYC), summing to 26 s.", "BoltzTraP2, band interpolation and Boltzmann transport, 3 runs (6 atoms): from 5 s (3 bands, 65 irreducible k-points) to 6 s (4 bands, 161 irreducible k-points) on 4 vCPUs (AMD EPYC), summing to 16 s.", "Together these used 9.6 vCPU-minutes."]}}